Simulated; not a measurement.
{"material": "Na(110) on NiSi₂(110) (fluorite structure)", "family": "metal films on silicides and a germanide", "design": {"metal": "Na(110)", "substrate": "NiSi2(110)"}, "interface": "Na(110) on NiSi₂(110) (fluorite structure)", "metal_structure": "bcc", "model": "A clean film on a clean face, at 0 K. It is strained to a common cell with at least six of its atoms to a layer, and never to a smaller one or a multiple of that, even where the two lattices match, so it usually meets the face at many different sites. The work of adhesion is the work to part them, or twice the metal's surface energy if that is less. The contact angle follows from it by the Young–Dupré equation.", "method": "r²SCAN+rVV10 with PAW at 450 eV, in the DFT code. The learned potential PET-MAD searched for the face's reconstruction and the film's placing, and DFT relaxed the lowest that it found, with the ceramic's lower half held and the film's outer layers rigid. There is no dipole correction. Each material's crystal and surface energy, and an insulator's band edges, were calculated once beforehand, and aren't among this design's timed runs.", "check_against_measurements": {"summary": "No measurement of wetting was found for these crystals, so the values are unchecked. On insulating oxides and halides, the same method's changes were 0.73 J/m² off, against 0.84 for predicting none.", "properties": {}}, "caution": "Some of these results are doubtful; see the notes after them.", "work_of_adhesion_J_per_m2": 0.53, "work_to_part_J_per_m2": 1.44, "work_to_part_before_sides_relax_J_per_m2": 1.6, "work_to_part_by_PET_MAD_J_per_m2": 1.21, "given_back_as_sides_relax_J_per_m2": {"film": 0.11, "ceramic": 0.04}, "contact_angle_degrees": 0, "metal_surface_energy_J_per_m2": 0.26, "ceramic_surface_energy_mean_of_both_faces_J_per_m2": 1.48, "first_layer_above_highest_ceramic_atom_angstrom": 2.23, "first_layer_to_nearest_ceramic_atom": {"Na–Ni": {"least_angstrom": 3.16, "mean_angstrom": 3.26, "film_atoms": 10, "film_atoms_near_the_least": 10, "near_means_within_angstrom": 0.35}, "Na–Si": {"least_angstrom": 2.91, "mean_angstrom": 2.95, "film_atoms": 10, "film_atoms_near_the_least": 10, "near_means_within_angstrom": 0.35}}, "in_the_top_angstrom_of_a_cell_of_the_bare_face": "2 Si and 1 Ni", "area_angstrom2": 122.6, "film_principal_strains": [0.0462, -0.0644], "angle_as_laid_between_film_shortest_in_plane_bond_and_face_shortest_repeat_degrees": 35.3, "k_mesh": [3, 3, 1], "crystals": ["NiSi₂ is indexed in Fm-3m, with a = 5.376 Å, as DFT relaxed it. It started from the Crystallography Open Database's entry 1537763, which PET-MAD relaxed first."], "structure_relaxed_by_PET_MAD": {"cell_angstrom": [[-11.405, 0.0, 0.0], [-3.802, -10.752, 0.0], [0.0, 0.0, 30.184]], "elements": ["Ni", "Ni", "Ni", "Ni", "Ni", "Ni", "Si", "Si", "Si", "Si", "Si", "Si", "Si", "Si", "Si", "Si", "Si", "Si", "Ni", "Ni", "Ni", "Ni", "Ni", "Ni", "Si", "Si", "Si", "Si", "Si", "Si", "Si", "Si", "Si", "Si", "Si", "Si", "Ni", "Ni", "Ni", "Ni", "Ni", "Ni", "Si", "Si", "Si", "Si", "Si", "Si", "Si", "Si", "Si", "Si", "Si", "Si", "Ni", "Ni", "Ni", "Ni", "Ni", "Ni", "Si", "Si", "Si", "Si", "Si", "Si", "Si", "Si", "Si", "Si", "Si", "Si", "Ni", "Ni", "Ni", "Ni", "Ni", "Ni", "Si", "Si", "Si", "Si", "Si", "Si", "Si", "Si", "Si", "Si", "Si", "Si", "Na", "Na", "Na", "Na", "Na", "Na", "Na", "Na", "Na", "Na", "Na", "Na", "Na", "Na", "Na", "Na", "Na", "Na", "Na", "Na", "Na", "Na", "Na", "Na", "Na", "Na", "Na", "Na", "Na", "Na", "Na", "Na", "Na", "Na", "Na", "Na", "Na", "Na", "Na", "Na"], "positions_angstrom": [[-9.506, -2.689, 5.594], [-5.705, -2.689, 5.594], [-9.506, -8.065, 5.594], [-1.903, -2.689, 5.594], [-5.705, -8.065, 5.594], [-13.308, -8.065, 5.594], [-11.407, -4.118, 5.5], [-7.606, -4.118, 5.5], [-11.407, -9.494, 5.5], [-3.804, -4.118, 5.5], [-7.606, -9.494, 5.5], [-3.804, -9.494, 5.5], [-11.407, -1.26, 5.5], [-7.606, -1.26, 5.5], [-11.407, -6.637, 5.5], [-3.804, -1.26, 5.5], [-7.606, -6.637, 5.5], [-3.804, -6.637, 5.5], [-11.404, -5.376, 7.509], [-7.602, -5.376, 7.509], [-7.602, -0.0, 7.509], [-3.801, -5.376, 7.509], [-3.801, -0.0, 7.509], [-11.404, -0.0, 7.509], [-9.504, -1.345, 7.402], [-5.702, -1.345, 7.402], [-9.504, -6.722, 7.402], [-1.9, -1.345, 7.402], [-5.702, -6.722, 7.402], [-13.305, -6.722, 7.402], [-9.504, -4.031, 7.402], [-5.702, -4.031, 7.402], [-9.504, -9.408, 7.402], [-1.901, -4.031, 7.402], [-5.702, -9.408, 7.402], [-13.305, -9.408, 7.402], [-9.504, -2.688, 9.35], [-5.702, -2.688, 9.35], [-9.504, -8.064, 9.35], [-1.901, -2.688, 9.35], [-5.702, -8.064, 9.35], [-13.305, -8.064, 9.35], [-11.405, -4.032, 9.35], [-7.603, -4.032, 9.35], [-11.405, -9.408, 9.35], [-3.802, -4.032, 9.35], [-7.603, -9.408, 9.35], [-3.802, -9.408, 9.35], [-11.405, -1.344, 9.35], [-7.603, -1.344, 9.35], [-11.405, -6.72, 9.35], [-3.802, -1.344, 9.35], [-7.603, -6.72, 9.35], [-3.802, -6.72, 9.35], [-11.406, -5.383, 11.218], [-7.6, -5.388, 11.222], [-7.602, 0.006, 11.218], [-3.802, -5.384, 11.221], [-3.802, 0.01, 11.219], [-0.002, 0.01, 11.22], [-9.504, -1.337, 11.262], [-5.701, -1.344, 11.272], [-9.503, -6.734, 11.293], [-1.899, -1.343, 11.272], [-5.7, -6.736, 11.296], [-13.303, -6.731, 11.288], [-9.501, -4.042, 11.262], [-5.701, -4.035, 11.273], [-9.505, -9.396, 11.29], [-1.899, -4.032, 11.274], [-5.7, -9.392, 11.296], [-13.303, -9.396, 11.291], [-9.497, -2.691, 13.083], [-5.684, -2.688, 13.115], [-9.504, -8.07, 13.159], [-1.904, -2.688, 13.117], [-5.694, -8.066, 13.168], [-13.296, -8.058, 13.154], [-11.398, -4.018, 13.163], [-7.594, -4.017, 13.161], [-11.413, -9.449, 13.189], [-3.795, -4.056, 13.172], [-7.601, -9.437, 13.19], [-3.782, -9.442, 13.197], [-11.401, -1.356, 13.156], [-7.594, -1.358, 13.158], [-11.391, -6.68, 13.186], [-3.795, -1.315, 13.163], [-7.606, -6.688, 13.195], [-3.795, -6.686, 13.19], [-20.988, -10.884, 15.172], [-17.012, -10.841, 15.162], [-18.988, -8.128, 15.829], [-20.885, -5.09, 15.186], [-11.384, -8.082, 15.782], [-15.024, -8.011, 15.81], [-17.171, -5.251, 15.17], [-13.196, -5.205, 15.176], [-18.988, -13.406, 15.786], [-13.314, -11.166, 15.212], [-21.909, -13.302, 18.37], [-15.936, -13.116, 18.353], [-18.837, -11.155, 18.68], [-21.176, -8.76, 18.828], [-12.845, -10.768, 18.762], [-15.908, -9.12, 18.85], [-18.173, -6.547, 18.786], [-12.716, -6.802, 18.79], [-15.228, -4.609, 18.729], [-9.698, -4.752, 18.806], [-21.485, -11.053, 21.708], [-15.783, -11.053, 21.708], [-18.444, -8.902, 21.708], [-21.105, -6.752, 21.708], [-12.741, -8.902, 21.708], [-15.402, -6.752, 21.708], [-18.064, -4.602, 21.708], [-12.361, -4.602, 21.708], [-18.824, -13.204, 21.708], [-13.122, -13.204, 21.708], [-21.675, -13.204, 24.684], [-15.973, -13.204, 24.684], [-18.634, -11.053, 24.684], [-21.295, -8.902, 24.684], [-12.931, -11.053, 24.684], [-15.592, -8.902, 24.684], [-18.254, -6.752, 24.684], [-12.551, -6.752, 24.684], [-15.212, -4.602, 24.684], [-9.51, -4.602, 24.684]]}, "structure_relaxed_by_DFT": {"cell_angstrom": [[-11.405, 0.0, 0.0], [-3.802, -10.752, 0.0], [0.0, 0.0, 30.184]], "elements": ["Ni", "Ni", "Ni", "Ni", "Ni", "Ni", "Si", "Si", "Si", "Si", "Si", "Si", "Si", "Si", "Si", "Si", "Si", "Si", "Ni", "Ni", "Ni", "Ni", "Ni", "Ni", "Si", "Si", "Si", "Si", "Si", "Si", "Si", "Si", "Si", "Si", "Si", "Si", "Ni", "Ni", "Ni", "Ni", "Ni", "Ni", "Si", "Si", "Si", "Si", "Si", "Si", "Si", "Si", "Si", "Si", "Si", "Si", "Ni", "Ni", "Ni", "Ni", "Ni", "Ni", "Si", "Si", "Si", "Si", "Si", "Si", "Si", "Si", "Si", "Si", "Si", "Si", "Ni", "Ni", "Ni", "Ni", "Ni", "Ni", "Si", "Si", "Si", "Si", "Si", "Si", "Si", "Si", "Si", "Si", "Si", "Si", "Na", "Na", "Na", "Na", "Na", "Na", "Na", "Na", "Na", "Na", "Na", "Na", "Na", "Na", "Na", "Na", "Na", "Na", "Na", "Na", "Na", "Na", "Na", "Na", "Na", "Na", "Na", "Na", "Na", "Na", "Na", "Na", "Na", "Na", "Na", "Na", "Na", "Na", "Na", "Na"], "positions_angstrom": [[-9.506, -2.689, 5.594], [-5.705, -2.689, 5.594], [-9.506, -8.065, 5.594], [-1.903, -2.689, 5.594], [-5.705, -8.065, 5.594], [-13.308, -8.065, 5.594], [-11.407, -4.118, 5.5], [-7.606, -4.118, 5.5], [-11.407, -9.494, 5.5], [-3.804, -4.118, 5.5], [-7.606, -9.494, 5.5], [-3.804, -9.494, 5.5], [-11.407, -1.26, 5.5], [-7.606, -1.26, 5.5], [-11.407, -6.637, 5.5], [-3.804, -1.26, 5.5], [-7.606, -6.637, 5.5], [-3.804, -6.637, 5.5], [-11.404, -5.376, 7.509], [-7.602, -5.376, 7.509], [-7.602, -0.0, 7.509], [-3.801, -5.376, 7.509], [-3.801, -0.0, 7.509], [-11.404, -0.0, 7.509], [-9.504, -1.345, 7.402], [-5.702, -1.345, 7.402], [-9.504, -6.722, 7.402], [-1.9, -1.345, 7.402], [-5.702, -6.722, 7.402], [-13.305, -6.722, 7.402], [-9.504, -4.031, 7.402], [-5.702, -4.031, 7.402], [-9.504, -9.408, 7.402], [-1.901, -4.031, 7.402], [-5.702, -9.408, 7.402], [-13.305, -9.408, 7.402], [-9.504, -2.688, 9.35], [-5.702, -2.688, 9.35], [-9.504, -8.064, 9.35], [-1.901, -2.688, 9.35], [-5.702, -8.064, 9.35], [-13.305, -8.064, 9.35], [-11.405, -4.032, 9.35], [-7.603, -4.032, 9.35], [-11.405, -9.408, 9.35], [-3.802, -4.032, 9.35], [-7.603, -9.408, 9.35], [-3.802, -9.408, 9.35], [-11.405, -1.344, 9.35], [-7.603, -1.344, 9.35], [-11.405, -6.72, 9.35], [-3.802, -1.344, 9.35], [-7.603, -6.72, 9.35], [-3.802, -6.72, 9.35], [-11.403, -5.38, 11.211], [-7.599, -5.385, 11.214], [-7.6, 0.003, 11.211], [-3.799, -5.381, 11.217], [-3.799, 0.007, 11.217], [0.002, 0.008, 11.214], [-9.503, -1.337, 11.251], [-5.699, -1.345, 11.262], [-9.503, -6.731, 11.28], [-1.899, -1.343, 11.262], [-5.701, -6.734, 11.282], [-13.301, -6.729, 11.277], [-9.499, -4.041, 11.251], [-5.7, -4.033, 11.263], [-9.504, -9.398, 11.278], [-1.898, -4.031, 11.262], [-5.698, -9.395, 11.282], [-13.301, -9.398, 11.279], [-9.499, -2.688, 13.047], [-5.688, -2.688, 13.08], [-9.504, -8.069, 13.114], [-1.905, -2.687, 13.079], [-5.696, -8.064, 13.122], [-13.296, -8.058, 13.111], [-11.398, -4.019, 13.149], [-7.599, -4.021, 13.153], [-11.412, -9.457, 13.171], [-3.798, -4.054, 13.161], [-7.601, -9.441, 13.175], [-3.783, -9.447, 13.178], [-11.401, -1.356, 13.152], [-7.6, -1.356, 13.151], [-11.39, -6.672, 13.175], [-3.796, -1.318, 13.158], [-7.608, -6.679, 13.183], [-3.795, -6.682, 13.174], [-20.992, -10.894, 15.17], [-17.017, -10.828, 15.156], [-19.046, -8.107, 15.786], [-20.892, -5.061, 15.195], [-11.406, -8.082, 15.746], [-15.087, -7.998, 15.77], [-17.173, -5.25, 15.173], [-13.199, -5.2, 15.174], [-18.972, -13.413, 15.761], [-13.315, -11.128, 15.206], [-21.934, -13.337, 18.283], [-15.903, -13.098, 18.276], [-18.843, -11.182, 18.665], [-21.19, -8.768, 18.796], [-12.861, -10.798, 18.748], [-15.892, -9.124, 18.821], [-18.143, -6.552, 18.759], [-12.772, -6.851, 18.764], [-15.203, -4.533, 18.746], [-9.706, -4.793, 18.776], [-21.491, -11.054, 21.704], [-15.789, -11.054, 21.704], [-18.45, -8.903, 21.704], [-21.111, -6.752, 21.704], [-12.747, -8.903, 21.704], [-15.408, -6.752, 21.704], [-18.07, -4.602, 21.704], [-12.367, -4.602, 21.704], [-18.83, -13.204, 21.704], [-13.128, -13.204, 21.704], [-21.681, -13.204, 24.68], [-15.979, -13.204, 24.68], [-18.64, -11.054, 24.68], [-21.301, -8.903, 24.68], [-12.937, -11.054, 24.68], [-15.598, -8.903, 24.68], [-18.26, -6.752, 24.68], [-12.557, -6.752, 24.68], [-15.218, -4.602, 24.68], [-9.516, -4.602, 24.68]]}, "work_of_adhesion_is_capped": "The calculated work to part is larger than the metal's own work of cohesion, so the work of adhesion is the latter. The work to part is the interface's, and a margin of under about 0.1 J/m² doesn't settle which would break first.", "notes_on_the_results": {"warnings": ["The first layer's atoms have moved sideways against one another by 1.2 Å in rms, so that layer has turned or rearranged under the rest of the film, and the results are for that structure. In PET-MAD this placing takes 1.21 J/m² to part, against a median of 1.20 for all 16.", "Relaxed from where they part, the two sides would give 1.51 J/m². The work to part is less, since a side lies lower when it's relaxed as it was first made."]}, "run_times": ["search of a film's placings with PET-MAD (130 atoms): 85 s on 16 vCPUs (Intel Xeon).", "r²SCAN+rVV10 relaxation of a slab, 5 runs (40 to 130 atoms): 42 to 436 s each on 16 vCPUs (AMD EPYC, Intel Xeon)."]}